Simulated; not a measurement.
{"formula": "HfZrInC", "space_group": "P-3m1", "property": "optical response and colour of a metal", "method": {"name": "r²SCAN", "program": "dft", "known_error": "In our tests on 21 metals, its reflectance near 633 nm missed the measured one by 4 percentage points in the median, but by 19 to 28 in copper, TiN and AuAl₂, and in an earlier test by 38 in VN."}, "notes": ["The spectrum is that of independent particles, without local fields or spin–orbit coupling. The free electrons' damping isn't calculated, but taken as 0.1 eV. The transitions between bands are smeared by 0.1 eV, and their lifetimes, which would smooth peaks and dips, are left out.", "A reflectance is a flat surface's at normal incidence, and the colour is that of its mirror reflection in daylight. They and ε are means over polarisations. The film is free-standing and has that mean ε, and the sunlight is AM1.5G. The sphere is far smaller than the wavelength, and a value for a range is a mean over photon energy.", "The lowest plasmon is taken as the first energy at which ε₁ rises through zero with an ε₂ under 2, or under 5 if that zero is sharp. The strongest peak of energy loss can lie far higher. Over 8 eV ε₁ often grazes zero, so the plasmon can be many eV wide, and another zero could have counted. Its energy hasn't been tested against measurement."], "structure": {"cell": {"a": 3.338, "c": 14.918}, "sites": [["Hf", "2d", "1/3", "2/3", 0.0812], ["Zr", "2d", "1/3", "2/3", 0.4167], ["In", "2d", "1/3", "2/3", 0.7524], ["C", "1a", 0, 0, 0], ["C", "1b", 0, 0, 0.5]], "relaxed_in": "r²SCAN", "starting_structure": "a calculated one from the Open Quantum Materials Database"}, "values": {"unscreened_plasma_energy_of_free_electrons_eV": 3.98, "least_unscreened_plasma_energy_over_polarisations_eV": 1.85, "polarisation_of_plasmon_and_onset": "across c", "lowest_plasmon_eV": 14.97, "interband_onset_eV": null, "reflectance_percent": {"450 nm": 47, "550 nm": 50, "633 nm": 49, "650 nm": 50}, "permittivity_at_633_nm": {"ε1": 4.7, "ε2": 17}, "interband_ε2": {"0.5 eV": 20, "0.75 eV": 21, "1 eV": 25, "1.25 eV": 19, "1.5 eV": 18, "2 eV": 17, "3 eV": 12, "5 eV": 9.0}, "colour_CIELAB": {"L*": 76, "a*": -2, "b*": 2, "C*": 3}, "sunlight_absorbed_by_an_opaque_piece_percent": 48, "daylight_through_a_10_nm_film_percent": 25, "width_of_hyperbolic_range_eV": 0.0, "absorption_of_a_small_sphere_in_water_um2_per_um3": {"400 to 700 nm": 15, "700 to 1350 nm": 5.4}, "mean_interband_ε2_from_800_to_2500_nm": 21}, "ground_state": {"method": "r²SCAN", "program": "dft", "energy_above_hull_meV_per_atom": 2, "magnetic_order": "none"}, "notes_on_the_results": {"notes": ["The free electrons' plasma energy is 3.98 eV (4.7 across c and 1.8 along c). The plasmon is given for light polarised across c, where the crystal conducts best. That polarisation's ε₁ first rises through zero at 1.34 eV, but with an ε₂ of 20 that is too damped to count as a plasmon. The lowest zero that is sharp, or has little loss, is the plasmon at 14.97 eV.", "Up to 8 eV, the mean ε₂ of the transitions between bands has local peaks of 25 at 1.0 eV and 13 at 4.5 eV. For light polarised across c, the ε₂ of the transitions between bands is already over 1 at 0.3 eV, the lowest energy that is looked at, so no onset is given. A clear window, in which it stays under 1 just above the plasmon, is looked for only where the plasmon lies under 5 eV.", "At 633 nm, depending on the polarisation, it reflects 51% across c and 45% along c, a contrast of 6 points.", "The absorption of a small sphere of it in water has no strong, clear peak between 0.5 and 5 eV, but rises to 49 μm² per μm³ by 5 eV. The sphere's plasmon needs ε₁ near −3.5 and a small ε₂.", "From 0.34 eV to 1.33 eV, ε₁ is negative for one polarisation and positive for another, and that is the widest of several such stretches. But to count as hyperbolic it has to be larger in size than ε₂ in both, and no such range is 0.05 eV wide. Within that stretch it comes nearest at 0.65 eV, where ε is −22 + 30i across c and 15 + 20i along c."]}, "run_times": {"this_property": ["r²SCAN single point with independent-particle optics (8 atoms, 441 k-points, 120 bands, k·p interpolation between the k-points): 76 s on 4 vCPUs (Intel Xeon)."]}}